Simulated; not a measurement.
{"formula": "Cs2PoOF4", "space_group": "Cmcm", "property": "refractive index and optical absorption", "method": {"name": "r²SCAN with spin–orbit coupling, by independent particles, with the shift that would give HSE06's gap without the coupling, and without excitons, local fields or phonons", "program": "dft", "known_error": "In our tests it missed 15 measured gaps of compounds of Tl, Pb or Bi by 0.4 eV on average, mostly too low, and eight refractive indices were 4% too high."}, "notes": ["Each transition is smeared by 0.1 eV, which limits how well an onset is placed.", "The remaining notes are on the crystal's structure and ground state.", "Nearly all the compounds of Po from which the hull is built are copies of like elements' compounds, so a missing competing phase is likelier than usual.", "Without spin–orbit coupling, the gap in r²SCAN of a compound of Pb, Bi or Po can be far wider than the real one, as it is in PbTe and Bi₂Te₃.", "With spin–orbit coupling a gap in r²SCAN is usually too narrow, so it needn't be nearer the real one than the gap without."], "structure": {"cell": {"a": 6.885, "b": 14.626, "c": 7.241}, "sites": [["Cs", "4c", 0, 0.0588, 0.25], ["Cs", "4c", 0, 0.7447, 0.25], ["Po", "4c", 0, 0.3919, 0.25], ["O", "4c", 0, 0.2623, 0.25], ["F", "16h", 0.2265, 0.3922, 0.0419]], "relaxed_in": "r²SCAN", "starting_structure": "a guess, made by putting other elements into another crystal's structure, with its cell estimated from like compounds, by learned potentials and a fit to DFT's volumes"}, "values": {"refractive_index_at_long_wavelengths": 1.62, "electronic_permittivity": 2.62, "refractive_index_at_589_nm": 1.64, "refractive_index_at_589_nm_by_polarisation": {"along a": 1.63, "along b": 1.66, "along c": 1.62}, "birefringence_at_long_wavelengths": 0.032, "birefringence_at_589_nm": 0.036, "abbe_number": 43, "onset_of_direct_absorption_at_1_per_μm_eV": 5.72, "onset_above_band_gap_eV": 0.0, "onset_of_direct_absorption_at_10_per_μm_eV": 5.88, "direct_absorption_at_589_nm_per_μm": 0, "efficiency_of_an_ideal_solar_cell_0.5_μm_thick_by_direct_absorption_percent": 0.0}, "ground_state": {"method": "r²SCAN", "program": "dft", "energy_above_hull_meV_per_atom": 9, "magnetic_order": "none"}, "notes_on_the_results": {"notes": ["Every transition is moved up by 1.06 eV, which without the coupling would make the least direct gap 6.36 eV, as in HSE06. The coupling narrows r²SCAN's least direct gap by 0.64 eV, to 4.67 eV, which the shift makes 5.72 eV. It narrows r²SCAN's band gap by 0.62 eV, and the same change turns the 6.34 eV in HSE06 into 5.72 eV.", "The polarisations' onsets lie close together: their spread, from where one reaches 1 per μm to where all do, is 0.02 eV.", "Up to 13 eV, the mean ε₂, smoothed by 0.1 eV, has 5 peaks, of which the lowest in energy and the most prominent are 0.80 at 6.0 eV, 3.2 at 6.5 eV, 3.0 at 7.7 eV and 3.2 at 8.4 eV.", "Without the coupling, by the same functional and shift, absorption would reach 1 per μm at 6.36 eV, which is 0.02 eV above its band gap of 6.34 eV; the index at 589 nm would be 1.63; the Abbe number would be 47.2; a film's efficiency would be 0.0%."]}, "run_times": {"this_property": ["r²SCAN single point (16 atoms, 36 k-points): 20 s on 4 vCPUs (Intel Xeon).", "HSE06 single point with band energies (16 atoms, 3×3×3 k-mesh, bands at 7 k-points): 42 s on 16 vCPUs (Intel Xeon).", "r²SCAN+SOC single point with band energies (16 atoms, 36 k-points, with a search for the band edges over many further k-points): 6.8 min on 16 vCPUs (Intel Xeon).", "r²SCAN+SOC single point with independent-particle optics (16 atoms, 48 k-points, 1,296-point k-mesh for the optics, 136 empty bands): 55 min on 32 vCPUs (Intel Xeon).", "r²SCAN single point with independent-particle optics (16 atoms, 48 k-points, 1,296-point k-mesh for the optics, 68 empty bands): 4.8 min on 16 vCPUs (Intel Xeon).", "r²SCAN single point with independent-particle optics (16 atoms, 48 k-points, 68 empty bands, k·p interpolation between the k-points): 19 min on 4 vCPUs (Intel Xeon).", "Together these used 34 vCPU-hours."]}}